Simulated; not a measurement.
{"formula": "Sr2RhSn8", "space_group": "P4/mmm", "property": "relaxed structure and formation energy", "method": {"name": "r²SCAN", "program": "dft", "known_error": "On alloys and other crystals with few anions or none in our tests, it missed measured formation enthalpies by 0.05 eV per atom and volumes by 1.5% on average. Its competing phases and elements may have used any of our builds. Put on one zero, their energies agreed within 0.13 meV per atom in nine of ten, but about one magnetic run in fifty ended in another state."}, "notes": ["A learned potential took the relaxation's first steps, and DFT finished it. No distortion of lower symmetry was looked for, except any that an order of spins or orbitals brings, so the crystal may be unstable against one.", "The values with spin–orbit coupling rest on a further run, with no atom moved. All the others leave it out.", "The hull is built from a list of measured and predicted phases of these elements, in the same method. Most of those were relaxed by a learned potential and then loosely by DFT, which in a few left the potential's cell as it was.", "In our tests the cohesive energies of 22 transition metals missed by 0.4 eV per atom on average, and a compound carries its elements' errors in proportion.", "The states at the Fermi level are averaged over about 0.1 eV.", "A label such as Sn1 counts that element's sites, in the structure's order.", "The formation energy is relative to fcc Sr (ferromagnetic in r²SCAN, unlike the real metal; the moments lower that metal by about 8 meV per Sr atom), fcc Rh and grey Sn.", "Our list of phases has no other structure of this formula, so none was compared.", "r²SCAN puts grey tin, the reference for Sn, about 0.1 eV per atom too far below white tin, the metal (against the real difference in Mehl et al., arXiv:2010.07168). So a metal's formation energy can be about 0.1 eV too high for each Sn atom, as our fit to measured intermetallics also finds, with a wide scatter. That changes its energy above the hull only where elemental Sn is a competing phase."], "values": {"formation_energy_eV_per_atom": -0.36, "energy_above_hull_meV_per_atom": 81, "cohesive_energy_eV_per_atom": 3.55, "band_gap_eV": 0.0, "states_at_fermi_level_per_eV_per_atom": 0.24, "unenhanced_sommerfeld_coefficient_mJ_per_K2_per_mol_of_atoms": 0.56, "density_g_per_cm3": 7.05, "volume_Å3_per_atom": 26.28, "magnetic_order": "none", "formation_energy_with_spin_orbit_eV_per_atom": -0.358, "band_gap_with_spin_orbit_eV": 0.0, "states_at_fermi_level_with_spin_orbit_per_eV_per_atom": 0.25, "dimensions_of_bonding": 3, "is_polar": false, "nearest_neighbours_Å": {"Rh–Sn": 2.81, "Sn–Sn": 2.98, "Sr–Sn": 3.37}, "neighbours": {"Sr": "12 Sn (8 at 3.37 and 4 at 3.45 Å)", "Rh": "8 Sn at 2.81 Å [cube]", "Sn1": "8 Sn (4 at 3.37 and 4 at 3.47 Å) and 4 Sr at 3.45 Å", "Sn2": "8 Sn (4 at 3.35 and 4 at 3.47 Å) and 4 Sr at 3.37 Å", "Sn3": "2 Rh at 2.81 Å, 7 Sn (1 at 2.98, 2 at 3.35 and 4 at 3.37 Å) and 2 Sr at 3.37 Å"}, "shortest_distances_of_other_pairs_Å": {"Sr–Rh": 3.87}, "lowest_mixture_of_other_formulas": [{"formula": "SrSn2", "space_group": "P6_3mc", "share_of_atoms": 0.545, "formation_energy_eV_per_atom": -0.604, "structure_is_by_analogy": true}, {"formula": "RhSn2", "space_group": "Fm-3m", "share_of_atoms": 0.273, "formation_energy_eV_per_atom": -0.407, "structure_is_by_analogy": true}, {"formula": "Sn", "share_of_atoms": 0.182}], "energy_above_that_mixture_meV_per_atom": 81}, "structure": {"cell": {"a": 4.77, "c": 12.705}, "sites": [["Sr", "2g", 0, 0, 0.3042], ["Rh", "1a", 0, 0, 0], ["Sn", "2e", 0, 0.5, 0.5], ["Sn", "2h", 0.5, 0.5, 0.3018], ["Sn", "4i", 0, 0.5, 0.1171]], "relaxed_in": "r²SCAN", "before_relaxation": {"source": "a calculated one from the Alexandria database", "space_group": "P4/mmm", "cell": {"a": 4.807, "c": 12.721}, "sites": [["Sr", "2g", 0, 0, 0.3046], ["Rh", "1a", 0, 0, 0], ["Sn", "2e", 0, 0.5, 0.5], ["Sn", "2h", 0.5, 0.5, 0.307], ["Sn", "4i", 0, 0.5, 0.1177]]}}, "notes_on_the_results": {"notes": ["No moments survive from a start with parallel spins."]}, "run_times": {"relaxation_and_ground_state": ["The learned potential PET-MAD, first guess at the structure, which DFT may not use (11 atoms): 13 s on 4 vCPUs (AMD EPYC).", "r²SCAN single point, 4 runs (11 atoms): from 7 s (128 k-points, light settings) to 13 s (324 k-points) on 4 vCPUs (AMD EPYC), summing to 39 s.", "r²SCAN relaxation, 2 runs (11 atoms): 8 s (128 k-points, 5 steps) and 11 s (324 k-points, 4 steps) on 16 vCPUs (AMD EPYC).", "r²SCAN single point with band energies (11 atoms, 144 k-points, bands at 102 k-points): 11 s on 16 vCPUs (AMD EPYC).", "r²SCAN single point with density of states (11 atoms, 72 k-points, 576-point k-mesh for the density of states): 13 s on 4 vCPUs (AMD EPYC).", "r²SCAN+SOC single point with density of states (11 atoms, 72 k-points, 576-point k-mesh for the density of states): 21 s on 16 vCPUs (AMD EPYC).", "Together these used 18 vCPU-minutes."]}}